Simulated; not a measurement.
{"formula": "La3CoAl", "space_group": "C2/m", "property": "orbital make-up of the electronic states", "method": {"name": "r²SCAN, with Löwdin's projections of the states", "program": "our DFT code", "known_error": "In our tests on 61 crystals, our DFT code and VASP agreed within 0.05 eV on a centre and 1 point on a share nine times in ten, but another choice of orbitals often changes a share by 10 to 60% of itself, and typically moves a centre by 0.1 eV, or by 0.3 for an early metal's d and 0.7 for a metal's p."}, "notes": ["Our DFT code projects the states on free atoms' orbitals, made orthogonal by Löwdin's method, and our own script averages over energy, so counts and shares are approximate.", "A shell's centre is the mean energy of the middle 80% of its filled states, over all its element's atoms, and its marks are the means around their 10% and 90% points. Its count includes its share of the bonds, so a formally empty shell has one too.", "Energies are from the Fermi level, and states are counted down to −12 eV, or −17 for La 5d and Al 3p. A shell may have gaps between its marks, so its centre is a mean and needn't be a level. Weight in a distant band can pull a mark far out, and the centre too.", "Densities of states are of both spins, and are converged to about 5%, except beside narrow peaks and in dips. Those at the Fermi level are averaged over about 0.1 eV, so beside a steep edge they take in its tail.", "The rest of the states lies in shells that aren't named, such as most elements' outer s, or in no orbital, as between the atoms. Most metals' empty p shells aren't projected on, so their neighbours' counts and shares take in part of that weight.", "The d shell of La is wide enough to take in part of the neighbours' states, so its weight in the filled states and at the Fermi level can be too high.", "The f shell of La is empty in the free atom, so its count is mixed in from other states, and its weight in the filled states and at the Fermi level depends much on the projection.", "The remaining notes are on the crystal's structure and ground state.", "r²SCAN puts the magnetic metals Cr, Fe and Co too low in energy beside many of their compounds, so one that has been made can seem unstable, most of all where that element is among its competing phases."], "structure": {"cell": {"a": 11.365, "b": 5.302, "c": 9.942, "beta": 112.94}, "sites": [["La", "4i", 0.1196, 0, 0.2559], ["La", "4i", 0.1492, 0, 0.6369], ["La", "4i", 0.3723, 0, 0.0683], ["Co", "4i", 0.0837, 0, 0.937], ["Al", "4i", 0.4234, 0, 0.5709]], "relaxed_in": "r²SCAN", "starting_structure": "a calculated one from the Alexandria database"}, "values": {"filled_shells": {"La 5d": {"electrons_per_atom": 2.3, "centre_eV": -1.53, "lower_mark_eV": -3.4, "upper_mark_eV": -0.3}, "La 4f": {"electrons_per_atom": 0.2, "centre_eV": -1.23, "lower_mark_eV": -2.4, "upper_mark_eV": -0.2}, "Co 3d": {"electrons_per_atom": 7.9, "centre_eV": -1.73, "lower_mark_eV": -2.4, "upper_mark_eV": -0.8}, "Al 3p": {"electrons_per_atom": 2.1, "centre_eV": -1.54, "lower_mark_eV": -3.8, "upper_mark_eV": -0.4}}, "states_at_the_fermi_level_per_eV_per_atom": 0.74, "mean_states_per_eV_per_atom_in_ranges_from_the_fermi_level": {"−1.5 to 0 eV": 1.14, "−0.3 to 0 eV": 0.83, "0 to 0.3 eV": 0.71, "0 to 1.5 eV": 1.04}, "shares_at_the_fermi_level_percent": {"La 5d": 57, "Al 3p": 11, "Co 3d": 11, "La 4f": 7, "the rest": 15}, "states_at_the_fermi_level_per_eV_per_atom_of_its_element": {"La 5d": 0.7, "La 4f": 0.083, "Co 3d": 0.4, "Al 3p": 0.42}}, "ground_state": {"method": "r²SCAN", "program": "our DFT code", "energy_above_hull_meV_per_atom": 83, "magnetic_order": "none"}, "notes_on_the_results": {"notes": ["Within 1.5 eV of the Fermi level the density of states, per eV and atom and averaged over about 0.1 eV, is highest (1.66) at −1.40 eV. It stays above half of that from −2.58 to −0.08 eV, which reaches beyond those 1.5 eV. Within 1.5 eV of the Fermi level it is lowest (0.70) at +0.05 eV."]}, "run_times": {"this_property": ["Our DFT code, r²SCAN single point with density of states (10 atoms, 8×8×8 k-mesh, 15×15×15 k-mesh for the density of states): 2.1 min on 16 vCPUs (AMD EPYC)."]}}